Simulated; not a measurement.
{"formula": "HfZr2Pd4Sb4", "space_group": "Pm", "property": "electric field gradients and quadrupole couplings", "method": {"name": "r²SCAN", "program": "our DFT code", "known_error": "In our tests on 74 crystals, 83 quadrupole couplings of various elements lay typically 10% from the measured ones, and within 25% four times in five, though small ones can be far off."}, "notes": ["The gradients are for atoms at rest. Vzz is the tensor's principal value of largest size. A coupling is the size of eQVzz/h, for the isotope's tabulated quadrupole moment Q (Stone, IAEA, INDC(NDS)-0833, 2021). A site's number counts its element's sites in the structure's order.", "Spin–orbit coupling is left out, which can move the gradients at and beside Hf and Sb. In our tests it moved some heavy elements' by next to nothing, and Bi's in Bi₂Se₃ by over half."], "caution": "Some of these results are doubtful; see the notes after them.", "values": {"sites": {"Hf": {"Vzz_1e21_V_per_m2": 11.7, "asymmetry": 1.0, "isotope": "177Hf", "quadrupole_coupling_size_MHz": 951, "highest_NQR_line_MHz": 182}, "Zr1": {"Vzz_1e21_V_per_m2": 1.93, "asymmetry": 0.96, "isotope": "91Zr", "quadrupole_coupling_size_MHz": 8.2, "highest_NQR_line_MHz": 2.18}, "Zr2": {"Vzz_1e21_V_per_m2": -3.16, "asymmetry": 0.72, "isotope": "91Zr", "quadrupole_coupling_size_MHz": 13.4, "highest_NQR_line_MHz": 3.72}, "Pd1": {"Vzz_1e21_V_per_m2": 2.54, "asymmetry": 0.61, "isotope": "105Pd", "quadrupole_coupling_size_MHz": 40.6, "highest_NQR_line_MHz": 11.5}, "Pd2": {"Vzz_1e21_V_per_m2": 3.64, "asymmetry": 0.18, "isotope": "105Pd", "quadrupole_coupling_size_MHz": 58.2, "highest_NQR_line_MHz": 17.3}, "Pd3": {"Vzz_1e21_V_per_m2": -2.58, "asymmetry": 0.31, "isotope": "105Pd", "quadrupole_coupling_size_MHz": 41.2, "highest_NQR_line_MHz": 12.1}, "Pd4": {"Vzz_1e21_V_per_m2": -3.49, "asymmetry": 0.23, "isotope": "105Pd", "quadrupole_coupling_size_MHz": 55.8, "highest_NQR_line_MHz": 16.6}, "Sb1": {"Vzz_1e21_V_per_m2": 16.7, "asymmetry": 0.17, "Vzz_axis": "towards a neighbouring Pd", "isotope": "121Sb", "quadrupole_coupling_size_MHz": 219, "highest_NQR_line_MHz": 65.4}, "Sb2": {"Vzz_1e21_V_per_m2": 8.25, "asymmetry": 0.32, "Vzz_axis": "at 54° to its shortest bond (to Pd)", "isotope": "121Sb", "quadrupole_coupling_size_MHz": 108, "highest_NQR_line_MHz": 31.9}, "Sb3": {"Vzz_1e21_V_per_m2": 4.41, "asymmetry": 0.56, "Vzz_axis": "at 44° to its shortest bond (to Pd)", "isotope": "121Sb", "quadrupole_coupling_size_MHz": 57.9, "highest_NQR_line_MHz": 16.5}, "Sb4": {"Vzz_1e21_V_per_m2": -22.2, "asymmetry": 0.76, "Vzz_axis": "towards a neighbouring Zr", "isotope": "121Sb", "quadrupole_coupling_size_MHz": 292, "highest_NQR_line_MHz": 80.4}}}, "structure": {"cell": {"a": 6.899, "b": 4.183, "c": 7.979, "beta": 90.77}, "sites": [["Hf", "1a", 0, 0, 0], ["Zr", "1b", 0.0735, 0.5, 0.3968], ["Zr", "1b", 0.5618, 0.5, 0.5014], ["Pd", "1a", 0.3804, 0, 0.2687], ["Pd", "1a", 0.9049, 0, 0.6401], ["Pd", "1b", 0.1468, 0.5, 0.7664], ["Pd", "1b", 0.6841, 0.5, 0.1366], ["Sb", "1a", 0.3003, 0, 0.6025], ["Sb", "1a", 0.7856, 0, 0.3198], ["Sb", "1b", 0.2895, 0.5, 0.0773], ["Sb", "1b", 0.7509, 0.5, 0.8169]], "relaxed_in": "r²SCAN", "starting_structure": "a calculated one from the Open Quantum Materials Database"}, "ground_state": {"method": "r²SCAN", "program": "our DFT code", "energy_above_hull_meV_per_atom": 86, "magnetic_order": "none"}, "notes_on_the_results": {"notes": ["By Löwdin's projections, Sb1's p orbital along the axis of Vzz holds 1.14 electrons, and the two across it 1.25 each on average; Sb2's p orbital along the axis of Vzz holds 1.23 electrons, and the two across it 1.26 each on average; Sb4's p orbital along the axis of Vzz holds 1.30 electrons, and the two across it 1.15 each on average. These counts move charge from anions to cations, so they compare only between sites with like neighbours, and to about 0.03 electron. In our tests an imbalance of under 0.2 electron followed the gradient poorly.", "The gradient at Pd1, Pd2, Pd3 and Pd4 is what is left of large parts that cancel. In our repeats of gradients over 0.3 × 10²¹ V/m² that passed our other checks, our DFT code's and VASP's sizes differed by over a quarter at 3 of 36 sites of Pd and 12 of 55 of Pt.", "At Hf, Zr1, Zr2, Pd1, Pd2, Pd3 and Pd4, a coarser mesh of k-points may change the gradient by up to a quarter, or by 0.04 × 10²¹ V/m² where it is small.", "Where the asymmetry is near 1, Vzz's sign and axis say little."]}, "run_times": {"this_property": ["Our DFT code, r²SCAN single point with electric field gradients, 2 runs (11 atoms): 47 s (378 k-points) and 1.9 min (792 k-points) on 16 vCPUs (Intel Xeon).", "Our DFT code, r²SCAN single point (11 atoms, 378 k-points): 59 s on 16 vCPUs (Intel Xeon).", "Together these used 59 vCPU-minutes."]}}